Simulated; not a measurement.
{"formula": "AgSbS2", "space_group": "C2/c", "property": "electric field gradients and quadrupole couplings", "method": {"name": "r²SCAN", "program": "dft", "known_error": "In our tests on 74 crystals, 83 quadrupole couplings of various elements lay typically 10% from the measured ones, and within 25% four times in five, though small ones can be far off."}, "notes": ["The gradients are for atoms at rest. Vzz is the tensor's principal value of largest size. A coupling is the size of eQVzz/h, for the isotope's tabulated quadrupole moment Q (Stone, IAEA, INDC(NDS)-0833, 2021). A site's number counts its element's sites in the structure's order.", "Spin–orbit coupling is left out, which can move the gradients at and beside Sb. In our tests it moved some heavy elements' by next to nothing, and Bi's in Bi₂Se₃ by over half.", "The remaining notes are on the crystal's structure and ground state.", "r²SCAN puts Cu's and Ag's filled d levels too high, so such a compound's gap is typically 0.6 to 1.1 eV too narrow, and can close."], "caution": "The crystal's structure or ground state is in some doubt; see the notes after the results.", "values": {"sites": {"Ag1": {"Vzz_1e21_V_per_m2": -19.5, "asymmetry": 0.55}, "Ag2": {"Vzz_1e21_V_per_m2": -6.69, "asymmetry": 0.06}, "Sb": {"Vzz_1e21_V_per_m2": -23.8, "asymmetry": 0.3, "Vzz_axis": "at 47° to its shortest bond (to S)", "isotope": "121Sb", "quadrupole_coupling_size_MHz": 313, "highest_NQR_line_MHz": 92.1}, "S1": {"Vzz_1e21_V_per_m2": 10.0, "asymmetry": 0.47, "isotope": "33S", "quadrupole_coupling_size_MHz": 16.8, "highest_NQR_line_MHz": 8.7}, "S2": {"Vzz_1e21_V_per_m2": -10.7, "asymmetry": 0.73, "isotope": "33S", "quadrupole_coupling_size_MHz": 17.9, "highest_NQR_line_MHz": 9.7}}}, "structure": {"cell": {"a": 12.797, "b": 4.626, "c": 13.273, "beta": 98.65}, "sites": [["Ag", "4a", 0, 0, 0], ["Ag", "4e", 0, 0.4914, 0.25], ["Sb", "8f", 0.2452, 0.0246, 0.8723], ["S", "8f", 0.1088, 0.3074, 0.4142], ["S", "8f", 0.1439, 0.1524, 0.699]], "relaxed_in": "r²SCAN", "starting_structure": "a calculated one from the Materials Project"}, "ground_state": {"method": "r²SCAN", "program": "dft", "energy_above_hull_meV_per_atom": 0, "magnetic_order": "none"}, "notes_on_the_results": {"notes": ["By Löwdin's projections, Sb's p orbital along the axis of Vzz holds 0.98 electrons, and the two across it 0.74 each on average. These counts move charge from anions to cations, so they compare only between sites with like neighbours, and to about 0.03 electron. In our tests such counts followed large changes of a gradient, but not always those of about 10%.", "The remaining notes are on the crystal's structure and ground state.", "The crystal's relaxation began in space group Cc with 16 atoms in the primitive cell, and ended within 0.03 Å of the higher symmetry of space group C2/c.", "Learned potentials relaxed some other structures of this formula and put them higher, and DFT didn't calculate them, so one may still be lower."]}, "run_times": {"this_property": ["r²SCAN single point with electric field gradients (16 atoms, 108 k-points): 14 s on 16 vCPUs (AMD EPYC).", "r²SCAN single point (16 atoms, 108 k-points): 20 s on 16 vCPUs (AMD EPYC).", "Together these used 9.1 vCPU-minutes."]}}